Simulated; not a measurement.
{"formula": "NaCd2Zn2As3", "space_group": "R-3m", "property": "relaxed structure and formation energy", "method": {"name": "r²SCAN", "program": "dft", "known_error": "On compounds other than oxides and halides in our tests, it missed measured formation enthalpies by 0.06 eV per atom and volumes by 1.6% on average. Its competing phases and elements may have used any of our builds. Put on one zero, their energies agreed within 0.13 meV per atom in nine of ten, but about one magnetic run in fifty ended in another state."}, "notes": ["A learned potential took the relaxation's first steps, and DFT finished it. No distortion of lower symmetry was looked for, except any that an order of spins or orbitals brings, so the crystal may be unstable against one.", "The hull is built from a list of measured and predicted phases of these elements, in the same method. Most of those were relaxed by a learned potential and then loosely by DFT, which in a few left the potential's cell as it was.", "A label such as As1 counts that element's sites, in the structure's order.", "Our list of phases has no other structure of this formula, so none was compared."], "caution": "Some of these results are doubtful; see the notes after them.", "values": {"formation_energy_eV_per_atom": -0.344, "energy_above_hull_meV_per_atom": 0, "cohesive_energy_eV_per_atom": 2.19, "band_gap_eV": 0.23, "gap_is_direct": true, "least_direct_gap_eV": 0.23, "density_g_per_cm3": 5.49, "volume_Å3_per_atom": 22.79, "magnetic_order": "none", "dimensions_of_bonding": 3, "is_polar": false, "nearest_neighbours_Å": {"Zn–As": 2.45, "Cd–As": 2.68, "Na–As": 3.14}, "neighbours": {"Na": "6 As at 3.14 Å [NaAs₆ octahedron, angles 84 to 96°]", "Cd": "4 As (1 at 2.68 and 3 at 2.74 Å) and 3 Zn at 3.42 Å [CdAs₄ tetrahedron, angles 100 to 118°]", "Zn": "3 As at 2.45 Å, 3 Na at 3.33 Å and 3 Cd at 3.42 Å [ZnAs₃ trigonal plane]", "As1": "6 Cd at 2.74 Å", "As2": "3 Zn at 2.45 Å, 1 Cd at 2.68 Å and 3 Na at 3.14 Å"}, "shortest_distances_of_other_pairs_Å": {"Cd–Cd": 3.51}, "lowest_mixture_of_other_formulas": [{"formula": "NaCd4As3", "space_group": "R-3m", "share_of_atoms": 0.5, "formation_energy_eV_per_atom": -0.313, "structure_is_from": "the Materials Project"}, {"formula": "NaZn4As3", "space_group": "R-3m", "share_of_atoms": 0.5, "formation_energy_eV_per_atom": -0.357, "structure_is_from": "the Materials Project"}], "energy_above_that_mixture_meV_per_atom": -9}, "structure": {"cell": {"a": 4.209, "c": 35.65}, "sites": [["Na", "3a", 0, 0, 0], ["Cd", "6c", 0, 0, 0.2023], ["Zn", "6c", 0, 0, 0.397], ["As", "3b", 0, 0, 0.5], ["As", "6c", 0, 0, 0.2774]], "relaxed_in": "r²SCAN", "before_relaxation": {"source": "a calculated one from the Open Quantum Materials Database", "space_group": "R-3m", "cell": {"a": 4.254, "c": 35.534}, "sites": [["Na", "3a", 0, 0, 0], ["Cd", "6c", 0, 0, 0.2025], ["Zn", "6c", 0, 0, 0.3984], ["As", "3b", 0, 0, 0.5], ["As", "6c", 0, 0, 0.2783]]}}, "notes_on_the_results": {"notes": ["With a gap as narrow as this crystal's, r²SCAN can put the wrong valley lowest, as it does in Ge.", "Through its 6 As, Na shares edges with 6 Na and 6 Zn, and corners with 6 Cd and 6 Zn. Through its 4 As, Cd shares edges with 3 Cd, and corners with 3 Na, 9 Cd (Cd–As–Cd 100 to 180°) and 3 Zn. Through its 3 As, Zn shares edges with 3 Na, and corners with 3 Na, 3 Cd and 6 Zn (Zn–As–Zn 119°).", "The formation energy is relative to bcc Na, hcp Cd, hcp Zn and black As (not its usual form).", "The relaxed crystal is itself among the listed phases, one from OQMD.", "No moments survive from a start with parallel spins.", "The band gap is direct, at Γ.", "In r²SCAN, a gap as narrow as this crystal's is often half the real one, or less."]}, "run_times": {"relaxation_and_ground_state": ["The learned potential PET-MAD, first guess at the structure, which DFT may not use (8 atoms): 26 s on 4 vCPUs (Intel Xeon).", "r²SCAN single point, 5 runs (8 atoms): from 7 s (100 k-points, light settings) to 17 s (392 k-points) on 4 vCPUs (Intel Xeon), summing to 57 s.", "r²SCAN relaxation (8 atoms, 98 k-points, 6 steps): 17 s on 4 vCPUs (Intel Xeon).", "r²SCAN single point with band energies, 2 runs (8 atoms, 128 k-points): 6 s (bands at 3 k-points) and 19 s (bands at 88 k-points) on 4 vCPUs (Intel Xeon).", "Together these used 8.3 vCPU-minutes."]}}